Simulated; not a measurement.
{"formula": "BiInSbO6", "space_group": "P4_2nm", "property": "relaxed structure and formation energy", "method": {"name": "r²SCAN", "program": "dft", "known_error": "On oxides and halides in our tests, it missed measured formation enthalpies by 0.07 eV per atom and volumes by 1% on average. Its competing phases and elements may have used any of our builds. Put on one zero, their energies agreed within 0.13 meV per atom in nine of ten, but about one magnetic run in fifty ended in another state."}, "notes": ["A learned potential took the relaxation's first steps, and DFT finished it. No distortion of lower symmetry was looked for, except any that an order of spins or orbitals brings, so the crystal may be unstable against one.", "The values with spin–orbit coupling rest on a further run, with no atom moved. All the others leave it out. In our tests on four compounds of Pb, formation energies lay 0.12 eV per atom below measured enthalpies on average without the coupling, and 0.03 below with it.", "The hull is built from a list of measured and predicted phases of these elements, in the same method. Most of those were relaxed by a learned potential and then loosely by DFT, which in a few left the potential's cell as it was.", "Without spin–orbit coupling, which lowers free atoms of Tl, Pb, Bi and Po, the cohesive energy is too high.", "The states at the Fermi level are averaged over about 0.1 eV.", "A label such as O1 counts that element's sites, in the structure's order.", "Our list of phases has no other structure of this formula, so none was compared.", "By the formula's charges, its Bi or Sb has a partly filled s shell, so in the real crystal those ions may split into two valences and open a gap. In our tests BaBiO₃, SrBiO₃ and BiO₂ were metals with one Bi site, but had gaps in lower forms with two."], "structure": {"cell": {"a": 4.893, "c": 9.96}, "sites": [["Bi", "2a", 0, 0, 0], ["In", "2a", 0, 0, 0.3307], ["Sb", "2a", 0, 0, 0.6662], ["O", "4c", 0.1825, 0.1825, 0.5094], ["O", "4c", 0.1901, 0.1901, 0.8175], ["O", "4c", 0.2111, 0.2111, 0.1685]], "relaxed_in": "r²SCAN", "before_relaxation": {"source": "a calculated one from the Alexandria database", "space_group": "P4_2nm", "cell": {"a": 4.963, "c": 10.074}, "sites": [["Bi", "2a", 0, 0, 0], ["In", "2a", 0, 0, 0.3307], ["Sb", "2a", 0, 0, 0.6662], ["O", "4c", 0.1818, 0.1818, 0.5091], ["O", "4c", 0.1897, 0.1897, 0.818], ["O", "4c", 0.2108, 0.2108, 0.1688]]}}, "values": {"formation_energy_eV_per_atom": -1.456, "energy_above_hull_meV_per_atom": 70, "cohesive_energy_eV_per_atom": 4.15, "band_gap_eV": 0.0, "states_at_fermi_level_per_eV_per_atom": 0.24, "unenhanced_sommerfeld_coefficient_mJ_per_K2_per_mol_of_atoms": 0.57, "density_g_per_cm3": 7.54, "volume_Å3_per_atom": 13.25, "magnetic_order": "none", "formation_energy_with_spin_orbit_eV_per_atom": -1.395, "band_gap_with_spin_orbit_eV": 0.0, "states_at_fermi_level_with_spin_orbit_per_eV_per_atom": 0.24, "dimensions_of_bonding": 3, "is_polar": true, "nearest_neighbours_Å": {"Sb–O": 2.0, "In–O": 2.15, "Bi–O": 2.2}, "neighbours": {"Bi": "6 O (2 at 2.20, 2 at 2.23 and 2 at 2.24 Å) [BiO₆ octahedron, angles 72 to 103°]", "In": "6 O (2 at 2.15 and 4 at 2.18 Å) [InO₆ octahedron, angles 71 to 103°]", "Sb": "6 O (4 at 2.00 and 2 at 2.01 Å) [SbO₆ octahedron, angles 78 to 100°]", "O1": "1 Sb at 2.01 Å, 1 In at 2.18 Å and 1 Bi at 2.20 Å", "O2": "1 Sb at 2.00 Å, 1 In at 2.15 Å and 1 Bi at 2.24 Å", "O3": "1 Sb at 2.00 Å, 1 In at 2.18 Å and 1 Bi at 2.23 Å"}, "shortest_distances_of_other_pairs_Å": {"Bi–In": 3.29, "Bi–Sb": 3.32, "In–Sb": 3.34}, "lowest_mixture_of_other_formulas": [{"formula": "BiSbO4", "space_group": "C2/c", "share_of_atoms": 0.667, "formation_energy_eV_per_atom": -1.516, "structure_is_from": "the Materials Project"}, {"formula": "In2O3", "space_group": "Ia-3", "share_of_atoms": 0.278, "formation_energy_eV_per_atom": -1.851, "structure_is_from": "the Materials Project"}, {"formula": "O2", "space_group": "C2/m", "share_of_atoms": 0.056, "formation_energy_eV_per_atom": -0.028, "structure_is_from": "the Materials Project"}], "energy_above_that_mixture_meV_per_atom": 70}, "notes_on_the_results": {"notes": ["Through its 6 O, Bi shares edges with 1 In and 1 Sb, and corners with 4 In and 4 Sb. Through its 6 O, In shares edges with 1 Bi and 1 Sb, and corners with 4 Bi and 4 Sb. Through its 6 O, Sb shares edges with 1 Bi and 1 In, and corners with 4 Bi and 4 In.", "The formation energy is relative to rhombohedral Bi, tetragonal In, rhombohedral Sb and O₂ molecules.", "No moments survive from a start with parallel spins.", "Its electrons could fill whole bands, but these overlap the next by at least 1.08 eV."]}, "run_times": {"relaxation_and_ground_state": ["The learned potential PET-MAD, first guess at the structure, which DFT may not use (18 atoms): 16 s on 4 vCPUs (AMD EPYC).", "r²SCAN single point, 4 runs (18 atoms): from 18 s (72 k-points, light settings) to 40 s (384 k-points) on 4 vCPUs, summing to 1.8 min.", "r²SCAN relaxation (18 atoms, 192 k-points, 6 steps): 14 s on 16 vCPUs (AMD EPYC).", "r²SCAN single point with band energies (18 atoms, 192 k-points, bands at 121 k-points): 20 s on 16 vCPUs (AMD EPYC).", "r²SCAN single point with density of states (18 atoms, 72 k-points, 576-point k-mesh for the density of states): 15 s on 16 vCPUs (AMD EPYC).", "r²SCAN+SOC single point with density of states (18 atoms, 72 k-points, 576-point k-mesh for the density of states): 42 s on 16 vCPUs (AMD EPYC).", "Together these used 32 vCPU-minutes."]}}